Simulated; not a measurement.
{"formula": "TaNi8", "space_group": "I4/mmm", "property": "magnetic moments under pressure", "method": {"name": "r²SCAN, from cells of slightly less and more volume with the shape and atoms relaxed, at 0 K", "program": "dft", "known_error": "In our tests of r²SCAN on three strongly magnetic metals, the net moment's fall with pressure was within 12% of the measured one in two of them, but three times too small in YFe₂, and in 29 crystals whose d ln m/d ln V was 1 or more, another meta-GGA found no magnetic order in half, and typically differed by a factor of two in the rest."}, "notes": ["The values leave out spin–orbit coupling."], "caution": "The crystal's structure or ground state is in some doubt; see the notes after the results.", "structure": {"cell": {"a": 7.534, "c": 3.538}, "sites": [["Ta", "2a", 0, 0, 0], ["Ni", "8h", 0.3303, 0.3303, 0], ["Ni", "8i", 0.3369, 0, 0]], "relaxed_in": "r²SCAN", "starting_structure": "a calculated one from the Alexandria database"}, "values": {"log_moment_slope_with_log_volume": 2.24, "hydrostatic_bulk_modulus_GPa": 227}, "ground_state": {"method": "r²SCAN", "program": "dft", "energy_above_hull_meV_per_atom": 24, "magnetic_order": "ferromagnetic"}, "notes_on_the_results": {"notes": ["With 2% less and more volume (steps of 0.02 in ln V), and the shape and atoms relaxed, in the same magnetic order, the pressure changes by +4.75 and −4.32 GPa, which is a bulk modulus of 227 GPa. Each 1% of volume changes a by 0.35% and c by 0.31%.", "The integral of the spin density's size, which is 0.40 μB per atom, changes by −4.51% when squeezed and by +4.45% when stretched, so d ln m/d ln V is 2.24. The net moment changes by −0.097 and +0.094 μB per formula unit.", "The remaining notes are on the crystal's structure and ground state.", "DFT often gives a metal weak moments that the real one lacks, so this one's may not be real."]}, "run_times": {"this_property": ["r²SCAN relaxation in a fixed cell, 5 runs (9 atoms, 1,029 k-points, spin-polarised): from 13 s (1 step) to 32 s (3 steps) on 16 vCPUs (Intel Xeon), summing to 2.1 min."]}}